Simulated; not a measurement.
{"title": "Diffusion of Re through Ru₂Al₃, by Al vacancies", "series": ["Guests in Ru₂Al₃, on the Al site", "Re in intermetallic compounds, on a host atom's site"], "method": "Plane-wave PAW DFT in our DFT code, in a neutral periodic cell of the ideal crystal, of fixed size, at 0 K, with no zero-point energy or spin–orbit coupling. The learned potential PET-MAD-S 1.6 proposed starting structures, and gives none of the values. r²SCAN relaxed them with quicker settings: a 2×2×2 k-mesh, a smearing of 0.2 eV, coarser grids, larger cores for a host's late metals, and plane waves that fade out around 390 eV. r²SCAN's energies are single points at those structures, on a 5×5×5 mesh (interpolated from a coarser one) with that cutoff at 450 eV and a search for lower electronic and magnetic states, and are extrapolated from a smearing of 0.1 eV to none. PBEsol, RPBE and optB86b-vdW gave single points on the coarse mesh, with spin only where r²SCAN has moments and with those structures stretched to each one's own lattice, and take r²SCAN's correction for the mesh.", "search": "The potential found 25 forms and tried 90 paths between them. r²SCAN then made 24 relaxations, screened the saddles that could matter by single points, and made 4 climbing-image elastic bands, from bent starts. No saddle's vibrations were calculated. The search allows one vacancy, within 5.0 Å of the guest, and at most one host atom on a wrong site, so it leaves out clusters of vacancies. This is diffusion through the perfect lattice, while in a real film grain boundaries are often much faster.", "definitions": "The migration barrier is the highest saddle of the lowest path found on which the guest can travel without end, over the defect's lowest form. The pair has to travel as a whole, so the vacancy must also get round the guest, or leave it and come back. A binding energy is positive where the two attract. The activation energies are the highest saddle over the lone guest on its site, with and without the cost of making the vacancy, and hold at low temperature while few guests are paired. But where a vacancy costs less than the binding energy, most guests on these sites are paired in equilibrium, so the one with equilibrium vacancies counts from the pair, and equals the migration barrier. Clusters aren't allowed for. A guest that prefers another sort of site has to pay that difference too. A removed host atom goes to a reservoir at either of two limits. Each is where the host meets that pure element (hexagonal close-packed Ru; face-centred cubic Al) or, if that comes first, where the other element's vacancies cost nothing. Each method has its own limits, which are named as in r²SCAN. These are outer bounds, which ignore antisites, the host's other compounds and any that the guest would form. A relaxation volume is by how much the defect would swell the crystal at a fixed shape (which the bulk modulus also assumes), and directions are on the conventional cell's three axes.", "known_errors": "Against measurements, the main method's activation energies with equilibrium vacancies, taken at a pure element's chemical potential or midway between the two and not at these records' narrower limits, were 51% off on average (2.25 eV, and at worst 101% too high, for Mo in MoSi₂) for 10 cases in TiC, ZrC, NbC, NiAl, MoSi₂, TiSi₂, CoSi₂ and TiN, and 9 were too high. That misses our mark for the values. The other functionals erred alike. The cell's size and the search's limits explain a part. The rest, which wasn't tested, is probably that real samples are off stoichiometry, and diffuse by clusters of defects or along boundaries. So diffusion in a real film may be many decades faster. The barrier wasn't checked apart from the other terms. In tests, a final mesh 1.6 times as dense moved 9 barriers by 0.01 eV on average (0.4% of their size, and 0.03 eV at most), and 21 vacancies' formation energies by 0.03 eV on average (1.4% of their size, and 0.13 eV at most). Cells of twice the size moved 14 barriers by 0.09 eV on average (3.0% of their size, and 0.39 eV at most), and 12 vacancies' formation energies by 0.07 eV on average (2.3% of their size, and 0.29 eV at most). VASP in our DFT code's place moved 7 barriers by 0.01 eV on average (0.3% of their size, and 0.02 eV at most), and 4 vacancies' formation energies by 0.01 eV on average (0.3% of their size, and 0.02 eV at most). The search can miss a lower path or form. Of 53 routes that a test searched again, twice as hard and with other potentials, 4 ended with a saddle or a resting form over 0.1 eV lower, and 2 with one that much higher, by up to 23% of the barrier. Binding energies are less sure in proportion. The denser mesh moved 7 of them by 0.03 eV on average (9% of their size, and 0.06 eV at most), and the larger cells moved 10 by 0.04 eV (10%, and 0.14 eV at most).", "host": {"name": "Ru₂Al₃", "structure": "Os₂Al₃ type", "space_group": "I4/mmm (139)", "r²SCAN lattice constants, Å": [3.077, 3.077, 14.287], "r²SCAN bulk modulus, GPa": 194, "supercell": "125 sites, at least 13.01 Å from their images", "formation energy, eV per atom": {"r²SCAN": -0.77, "PBEsol": -0.67, "RPBE": -0.67, "optB86b-vdW": -0.67}, "r²SCAN mean Bader charges, e": {"Ru": -2.96, "Al": 1.98}, "r²SCAN chemical potentials, in eV from the pure elements'": {"Ru-rich": {"Ru": 0.0, "Al": -1.28}, "Al-rich": {"Ru": -1.91, "Al": 0.0}}}, "values": {"migration barrier, eV": {"r²SCAN": 1.34, "PBEsol": 1.18, "RPBE": 1.07, "optB86b-vdW": 1.09}, "vacancy's formation energy, eV": {"against pure Al": {"r²SCAN": 3.28, "PBEsol": 3.15, "RPBE": 2.89, "optB86b-vdW": 2.98}, "Ru-rich": {"r²SCAN": 2.0, "PBEsol": 2.03, "RPBE": 1.77, "optB86b-vdW": 1.87}, "Al-rich": {"r²SCAN": 3.28, "PBEsol": 3.15, "RPBE": 2.89, "optB86b-vdW": 2.98}}, "activation energy with equilibrium vacancies, eV": {"Ru-rich": {"r²SCAN": 2.91, "PBEsol": 2.81, "RPBE": 2.46, "optB86b-vdW": 2.56}, "Al-rich": {"r²SCAN": 4.19, "PBEsol": 3.92, "RPBE": 3.58, "optB86b-vdW": 3.67}}, "binding energy of the lowest pair, eV": {"r²SCAN": 0.43, "PBEsol": 0.4, "RPBE": 0.38, "optB86b-vdW": 0.4}, "activation energy at a fixed concentration of vacancies, eV": {"r²SCAN": 0.91, "PBEsol": 0.78, "RPBE": 0.68, "optB86b-vdW": 0.69}, "the path's highest hop that moves the guest": {"in which": "the guest moves 2.18 Å", "its top over the lowest pair, eV": {"r²SCAN": 1.34, "PBEsol": 1.18, "RPBE": 1.07, "optB86b-vdW": 1.09}}, "directions": "That barrier is for travel within the (0 0 1) plane or any equivalent. A vacancy that goes further than 5.0 Å from the guest wasn't tried, and might open more directions at that barrier.", "migration barrier in all three dimensions (an upper bound), eV": {"r²SCAN": 4.17, "PBEsol": 4.01, "RPBE": 3.6, "optB86b-vdW": 3.79}, "agreement": "r²SCAN, PBEsol, RPBE and optB86b-vdW put the migration barrier from 1.07 to 1.34 eV, a spread of 20% of r²SCAN's value."}, "rates": {"about": "Each is log₁₀ of a rate in s⁻¹, as ν exp(−E/kT) with that functional's energy. ν is 2.4 THz, the frequency in a sine-shaped well of the limiting hop's r²SCAN height, length and mass. That leaves out the entropy and the number of equivalent hops, which can add two or more decades, and an error of 0.1 eV is 0.75 decades at 400 °C.", "one pair's passages over the highest saddle": {"100 °C": {"r²SCAN": -5.8, "PBEsol": -3.5, "RPBE": -2.1, "optB86b-vdW": -2.4}, "400 °C": {"r²SCAN": 2.3, "PBEsol": 3.6, "RPBE": 4.4, "optB86b-vdW": 4.2}, "800 °C": {"r²SCAN": 6.1, "PBEsol": 6.9, "RPBE": 7.4, "optB86b-vdW": 7.3}}}, "the lowest form, in r²SCAN": {"form": "The guest is on a site of Al, 0.12 Å from its centre. Empty site: Al (2.6 Å from the guest).", "guest's nearest atoms' distances, Å": {"Ru": [2.54, 2.54, 2.54, 2.54, 2.71, 2.71, 2.71, 2.71], "Al": [2.92, 3.09, 3.09, 3.09, 3.09]}, "guest's Bader charge, e": 0.21, "guest's Bader volume, Å³": 15.9, "guest's moment, μB": 0.0, "relaxation volume, Å³": -4.7, "atoms around the guest (x y z from it, Å)": "Ru -1.51 1.51 1.37; Ru 1.51 1.51 1.37; Ru -1.51 -1.51 1.37; Ru 1.51 -1.51 1.37; Ru 1.53 -1.53 -1.63; Ru -1.53 1.53 -1.63; Ru 1.53 1.53 -1.63; Ru -1.53 -1.53 -1.63; Al 0.00 0.00 -2.92; Al 0.00 3.09 -0.13; Al 0.00 -3.09 -0.13; Al 3.09 0.00 -0.13; Al -3.09 0.00 -0.13"}, "the highest saddle, in r²SCAN": {"on a hop in which": "the guest moves 2.18 Å", "guest's nearest atoms' distances, Å": {"Ru": [2.43, 2.43, 3.07, 3.07, 3.07, 3.07], "Al": [2.6, 2.6, 2.6, 2.6]}, "guest's Bader charge, e": -0.98, "guest's Bader volume, Å³": 21.9, "guest's moment, μB": 0.0, "relaxation volume, Å³": -6.8, "atoms around the guest (x y z from it, Å)": "Ru 0.78 -0.78 -2.17; Ru -0.78 0.78 2.17; Al 2.36 0.76 -0.77; Al 0.76 2.37 0.77; Al -0.77 -2.36 -0.77; Al -2.37 -0.76 0.77; Ru 2.22 0.73 1.98; Ru 0.73 2.23 -1.98; Ru -0.74 -2.23 1.98; Ru -2.23 -0.73 -1.98; Al 2.22 -2.23 -0.73; Al -2.23 2.22 0.73"}, "path": {"about": "Energies here are r²SCAN's with the quicker settings, over form A, which is the lowest with the final ones. These hops can be repeated without end, and each round advances the guest by 1.54 Å along [0 1 0] on average.", "forms": {"A": {"energy, eV": 0.0, "form": "The guest is on a site of Al, 0.12 Å from its centre. Empty site: Al (2.6 Å from the guest)."}, "B": {"energy, eV": 0.33, "form": "The guest is on a site of Al, 0.07 Å from its centre. Empty site: Al (3.0 Å from the guest)."}, "C": {"energy, eV": 0.43, "form": "The guest is on a site of Al, 0.26 Å from its centre. Empty site: Al (2.4 Å from the guest)."}}, "hops": [{"from": "B", "to": "C", "in which": "an atom of Al moves 2.43 Å", "top, eV": 1.29}, {"from": "C", "to": "C", "in which": "the guest moves 2.18 Å"}, {"from": "C", "to": "B", "in which": "an atom of Al moves 2.43 Å", "top, eV": 1.29}]}, "run_times": ["r²SCAN relaxation of the perfect supercell, in our DFT code (125 atoms): 48 s on 16 vCPUs (AMD EPYC).", "r²SCAN single points at the full cutoff, on the fine mesh with a search for lower electronic states, and on the coarse mesh, in our DFT code, 8 runs (124 to 125 atoms): 29 to 49 s each on one H100.", "single points in PBEsol, RPBE, optB86b-vdW, in our DFT code, 4 runs (124 to 125 atoms): 12 to 43 s each on one H100.", "relaxations of a reference crystal or molecule in each functional, in our DFT code, 8 runs (1 to 5 atoms): 5 to 53 s each on 8 vCPUs (AMD EPYC).", "a search for forms and paths with the learned potential PET-MAD-S 1.6, which only proposes structures (124 atoms): 909 s on 8 vCPUs (AMD EPYC).", "a stretch of the search for the lowest path, which is many r²SCAN relaxations and elastic bands, in our DFT code (124 atoms): 152 s on one H100.", "a search for single sites' forms with the learned potential PET-MAD-S 1.6, which only proposes structures, 2 runs (124 to 125 atoms): 151 to 643 s each on 4 vCPUs (AMD EPYC).", "r²SCAN relaxations of one site, in our DFT code, 2 runs (124 to 125 atoms): 258 to 438 s each on 8 vCPUs (AMD EPYC, AMD EPYC 9755)."]}